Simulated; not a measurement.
{"formula": "Ti4Fe3Pd", "space_group": "P4/mmm", "property": "plasma frequency and Fermi velocity", "method": {"name": "r²SCAN", "program": "The DFT code and BoltzTraP2 26.3.1", "known_error": "In our tests on 28 metals, its plasma frequencies missed the measured ones by 13% in the median and were mostly too high, most of all in the magnets Fe and FeSn, at 1.7 and 2.6 times the measured."}, "notes": ["BoltzTraP2 interpolated the bands from 432 irreducible k-points. The sums over the Fermi surface are at 300 K, without spin–orbit coupling. The plasma frequency is Drude's, unscreened. All electrons are taken to have one mean free path λ, which isn't calculated. Correlations that make electrons heavier are left out.", "These are the figures of the magnetic order that is given, and can change much with that order.", "The remaining notes are on the crystal's structure and ground state.", "r²SCAN puts the magnetic metals Cr, Fe and Co too low in energy beside many of their compounds, so one that has been made can seem unstable, most of all where that element is among its competing phases.", "r²SCAN can give a metal moments that are too large, or that the real one lacks, and can choose the wrong order."], "structure": {"cell": {"a": 4.29, "c": 6.108}, "sites": [["Ti", "4i", 0, 0.5, 0.2385], ["Fe", "1a", 0, 0, 0], ["Fe", "1b", 0, 0, 0.5], ["Fe", "1c", 0.5, 0.5, 0], ["Pd", "1d", 0.5, 0.5, 0.5]], "relaxed_in": "r²SCAN", "starting_structure": "a calculated one from the Alexandria database"}, "values": {"plasma_frequency_eV": 4.84, "rms_fermi_velocity_1e5_m_per_s": 4.46, "resistivity_times_mean_free_path_1e-16_ohm_m2": 10.5, "lowest_plasma_frequency_eV": 4.78, "highest_plasma_frequency_eV": 4.97, "resistivity_times_mean_free_path_along_best_axis_1e-16_ohm_m2": 9.5, "resistivity_times_mean_free_path_along_worst_axis_1e-16_ohm_m2": 11.1, "spin_polarisation_of_current_percent": 69}, "ground_state": {"method": "r²SCAN", "program": "dft", "energy_above_hull_meV_per_atom": 27, "magnetic_order": "ferrimagnetic"}, "notes_on_the_results": {"notes": ["The plasma frequency is 4.78 eV in the ab plane and 4.97 along c, with a root mean square of 4.84.", "The resistivity times λ is 11.1 × 10⁻¹⁶ Ω m² in the ab plane and 9.50 along c, with a harmonic mean of 10.5.", "The mean plasma frequency is 4.46 eV for the majority spin and 1.89 eV for the minority spin, which add in squares. In these sums the two spins have 0.30 and 0.33 states per eV and atom, with root-mean-square velocities of 5.92 and 2.42 × 10⁵ m/s. With one relaxation time, the current's spin polarisation is 69%, in favour of the majority spin."]}, "run_times": {"this_property": ["r²SCAN single point with band energies, 5 runs (8 atoms, 768 k-points, spin-polarised): from 10 s (bands at 180 k-points) to 27 s (bands at 320 k-points) on 16 vCPUs (Intel Xeon), summing to 99 s.", "BoltzTraP2, band interpolation and Boltzmann transport, 3 runs (8 atoms, 16 bands): from 7 s (75 irreducible k-points) to 11 s (180 irreducible k-points) on 4 vCPUs (AMD EPYC), summing to 28 s.", "Together these used 28 vCPU-minutes."]}}